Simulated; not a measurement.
{"series": "A molecule parts over two of the surface's atoms (the etchant: HCl; the surface: hydroxylated monoclinic ZrO₂(-111), with 4.5 bridging OH per nm²; the atoms to which its halves are drawn: Zr and OH)", "what_changes": "the proton's relay", "about": "These values are gathered from the members' own records, and the series may have further members that aren't given here. A pair of members is compared in the methods that have both. The methods disagree on it if two put it in opposite orders, each by more than any stated margin, and it's otherwise too close to tell if one is within that margin. Signs are counted likewise. A percentage is null where the mean size is within the margin. Agreement between methods doesn't show that they're right.", "quantities": [{"quantity": "the largest rise on the whole way from the reactants to the products, any desorption included, in eV", "methods_and_checks": ["Plane-wave PAW DFT on slabs in the DFT code, with no zero-point terms. A learned potential proposed the structures, r²SCAN+rVV10 converged them, and any other method is a single point on those. This sort of step hasn't been checked against measurements. Where 17 saddles from the same search were set against experiments, mostly for small molecules on silicon and metals, r²SCAN+rVV10's energy from the gas was off by 0.38 eV on average (70% of their mean size), and too low in 16. RPBE has no dispersion term, so can put a state that dispersion binds, as it does a large adsorbed molecule, far too high. The methods' agreement is therefore also counted without it."], "members": [{"member": "H₂O", "note": "No saddle was found. Its own record lists a doubt. It includes the relay's own desorption. In r²SCAN+rVV10 its surface after the step lies 0.33 eV above the lowest product found, so a better way to the gas may need up to that much less.", "r²SCAN+rVV10": 2.42, "HSE06-D3(BJ)": 2.24, "rev-vdW-DF2": 2.12, "RPBE": 1.08, "ωB97M-V": 2.38}, {"member": "none", "note": "No saddle was found. Its own record lists a doubt.", "r²SCAN+rVV10": 1.27, "HSE06-D3(BJ)": 1.21, "rev-vdW-DF2": 1.12, "RPBE": 0.64, "ωB97M-V": 1.26}], "agreement": {"margin": 0.03, "all methods but RPBE": {"on_each_member's_sign": {"agree": 2, "disagree": 0}, "on_each_pair's_order": {"agree": 1, "disagree": 0}}, "all methods": {"on_each_member's_sign": {"agree": 2, "disagree": 0}, "on_each_pair's_order": {"agree": 1, "disagree": 0}}, "HSE06-D3(BJ) against r²SCAN+rVV10": {"on_each_member's_sign": {"agree": 2, "disagree": 0}, "on_each_pair's_order": {"agree": 1, "disagree": 0}, "mean_difference": -0.12, "mean_absolute_difference_as_percent_of_the_mean_size": 6.5, "mean_absolute_difference_in_changes_between_members_as_percent_of_their_mean_size": 10.4}, "rev-vdW-DF2 against r²SCAN+rVV10": {"on_each_member's_sign": {"agree": 2, "disagree": 0}, "on_each_pair's_order": {"agree": 1, "disagree": 0}, "mean_difference": -0.225, "mean_absolute_difference_as_percent_of_the_mean_size": 12.2, "mean_absolute_difference_in_changes_between_members_as_percent_of_their_mean_size": 13.0}, "ωB97M-V against r²SCAN+rVV10": {"on_each_member's_sign": {"agree": 2, "disagree": 0}, "on_each_pair's_order": {"agree": 1, "disagree": 0}, "mean_difference": -0.025, "mean_absolute_difference_as_percent_of_the_mean_size": 1.4, "mean_absolute_difference_in_changes_between_members_as_percent_of_their_mean_size": 2.6}, "RPBE against r²SCAN+rVV10": {"on_each_member's_sign": {"agree": 2, "disagree": 0}, "on_each_pair's_order": {"agree": 1, "disagree": 0}, "mean_difference": -0.985, "mean_absolute_difference_as_percent_of_the_mean_size": 53.4, "mean_absolute_difference_in_changes_between_members_as_percent_of_their_mean_size": 61.7}}}, {"quantity": "the reaction energy, in eV", "methods_and_checks": ["Plane-wave PAW DFT on slabs in the DFT code, with no zero-point terms. A learned potential proposed the structures, r²SCAN+rVV10 converged them, and any other method is a single point on those. This sort of step hasn't been checked against measurements. Where 17 saddles from the same search were set against experiments, mostly for small molecules on silicon and metals, r²SCAN+rVV10's energy from the gas was off by 0.38 eV on average (70% of their mean size), and too low in 16. RPBE has no dispersion term, so can put a state that dispersion binds, as it does a large adsorbed molecule, far too high. The methods' agreement is therefore also counted without it. A relay comes back unchanged, so it can't change this energy. Any differences here only show which forms of the surface and the product each case's search found."], "members": [{"member": "H₂O", "note": "Its own record lists a doubt. It's to the lowest product found. The path's own is -0.30 eV in r²SCAN+rVV10.", "r²SCAN+rVV10": -0.64, "HSE06-D3(BJ)": -0.79, "rev-vdW-DF2": -0.57, "RPBE": -0.54, "ωB97M-V": -0.67}, {"member": "none", "note": "Its own record lists a doubt. It's to the lowest product found. The path's own is -0.50 eV in r²SCAN+rVV10.", "r²SCAN+rVV10": -0.64, "HSE06-D3(BJ)": -0.79, "rev-vdW-DF2": -0.57, "RPBE": -0.54, "ωB97M-V": -0.67}], "agreement": {"margin": 0.03, "all methods but RPBE": {"on_each_member's_sign": {"agree": 2, "disagree": 0}, "on_each_pair's_order": {"agree": 0, "disagree": 0, "too_close_to_tell": 1}}, "all methods": {"on_each_member's_sign": {"agree": 2, "disagree": 0}, "on_each_pair's_order": {"agree": 0, "disagree": 0, "too_close_to_tell": 1}}, "HSE06-D3(BJ) against r²SCAN+rVV10": {"on_each_member's_sign": {"agree": 2, "disagree": 0}, "on_each_pair's_order": {"agree": 0, "disagree": 0, "too_close_to_tell": 1}, "mean_difference": -0.15, "mean_absolute_difference_as_percent_of_the_mean_size": 23.4, "mean_absolute_difference_in_changes_between_members_as_percent_of_their_mean_size": null}, "rev-vdW-DF2 against r²SCAN+rVV10": {"on_each_member's_sign": {"agree": 2, "disagree": 0}, "on_each_pair's_order": {"agree": 0, "disagree": 0, "too_close_to_tell": 1}, "mean_difference": 0.07, "mean_absolute_difference_as_percent_of_the_mean_size": 10.9, "mean_absolute_difference_in_changes_between_members_as_percent_of_their_mean_size": null}, "ωB97M-V against r²SCAN+rVV10": {"on_each_member's_sign": {"agree": 2, "disagree": 0}, "on_each_pair's_order": {"agree": 0, "disagree": 0, "too_close_to_tell": 1}, "mean_difference": -0.03, "mean_absolute_difference_as_percent_of_the_mean_size": 4.7, "mean_absolute_difference_in_changes_between_members_as_percent_of_their_mean_size": null}, "RPBE against r²SCAN+rVV10": {"on_each_member's_sign": {"agree": 2, "disagree": 0}, "on_each_pair's_order": {"agree": 0, "disagree": 0, "too_close_to_tell": 1}, "mean_difference": 0.1, "mean_absolute_difference_as_percent_of_the_mean_size": 15.6, "mean_absolute_difference_in_changes_between_members_as_percent_of_their_mean_size": null}}}]}